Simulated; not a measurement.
{"material": "HfPt₃ on GaN(000-1)", "family": "contacts to nitride semiconductors", "design": {"semiconductor": "GaN", "face": "(000-1)", "contact": "HfPt3"}, "name": "HfPt₃ on GaN(000-1)", "semiconductor": "GaN", "semiconductor_face": "(000-1)", "contact": "HfPt3", "contact_structure": "relaxed from COD 1523507", "contact_space_group": "P6_3/mmc", "spin": "none, so any magnetic order is left out", "terminating_element": null, "segregated_element": null, "method": "Periodic cells of alternating semiconductor and contact, each with two interfaces and its own orientation of the contact, which takes the strain. The learned potential PET-MAD chose each cell's endings and arrangement. Our DFT code then relaxed all but the semiconductor's middle in r²SCAN (PAW, 480 eV). A barrier joins r²SCAN's Fermi level to the bulk's HSE06 band edges through the electrostatic potential in that middle, with spin–orbit coupling in the valence edge. It is the named face's, and the interface energy is the mean of that face's and the opposite one's. The interface energy is against the bulk semiconductor and the strained contact, whose strain energy is the learned potential's, at the chemical potentials given, which are in the middle of any range that is left free, and against the pure element for any added atoms. That with no reservoir has each cell at the potentials that favour it least, of those that the two crystals allow. A relaxation has settled once its forces are under 0.12 eV/Å and the next step promises under 0.03 eV, or once they are under 0.35 eV/Å and two steps have gained under 0.03 eV.", "check_against_measurements": {"summary": "This method failed its comparison with measurements on such contacts. Against published electron barriers of 13 contacts on GaN and AlN, it was 1.16 eV off (root mean square), though studies of n-type and p-type layers differ by more than that among themselves. Within one study, the difference between two contacts was 1.00 eV off, which is worse than the 0.42 eV of predicting none. AlGaN₂, BN, most compounds and interface energies are unchecked. That comparison came before the search was made to favour stoichiometric faces, and a rerun of most of its cases was still worse than predicting none. The calculated gaps of GaN and AlN are 3.15 and 5.61 eV, against a measured 3.43 (Liu et al., MRS Proceedings) and 6.02 (Physical Review B 82, 075208, 2010). So these values are this method's, and aren't known to be a real contact's.", "properties": {}}, "notes": ["with one cell, the barrier is that of the arrangement found, and another search could give a different one", "on this polar face the barrier is rough, as the potential's slope in the semiconductor's middle is followed in a straight line to the face", "every interface is clean and at 0 K; the search lets the outer 3 to 4 Å of each crystal mix, which for a reactive metal can take up most or all of the contact, as that may be only 11 Å thick", "the search is short and can miss the lowest arrangement, and the barriers have no image lowering or band bending", "the k-mesh is shifted to leave out the zone's centre, so states at a band's very edge aren't sampled; a negative barrier means that the Fermi level lies in the band, and its size is rough", "VASP supplied the band edges' small steps from the k-mesh to the true extrema, and the spin–orbit shift", "in choosing the cells, any more or less N than a stoichiometric face has was priced at whichever end of the semiconductor's range of chemical potentials favours it least", "the search could add or remove outer atoms, so the element that meets the contact needn't be the one that usually ends this face"], "electron_barrier_eV": 1.07, "hole_barrier_eV": 2.09, "hse06_band_gap_eV": 3.15, "interface_energy_J_per_m2": 1.51, "interface_energy_with_no_reservoir_J_per_m2": 1.98, "values_are": "means over the cells", "cells_without_a_result": 0, "barrier_standard_error_eV": 0.27, "barrier_standard_error_is": "from the 0.27 eV by which such a contact's cells usually scatter", "chemical_potentials_against_the_elements_eV": {"Ga": -0.65, "N": -0.65, "Hf": -2.3, "Pt": -0.77}, "cells": [{"contact_face": "(0001)", "contact_strains_percent": [-2.5, -2.5], "area_angstrom2": 26.4, "formula": "Ga27Hf7N27Pt19", "electron_barrier_eV": 1.07, "hole_barrier_eV": 2.09, "interface_energy_J_per_m2": 1.51, "rough_electron_barrier_at_the_opposite_face_eV": 1.42, "k_mesh": [6, 6, 1], "largest_force_eV_per_angstrom": 0.032, "relaxation_settled": true, "thickest_mixed_layer_angstrom": 0.0, "contact_atoms": 26, "contact_atoms_over_3.6_angstrom_from_the_semiconductors": 20, "structure_from_the_learned_potential": {"lattice_angstrom": [[4.783, 2.761, 0.0], [-4.783, 2.761, 0.0], [-0.562, -1.194, 39.768]], "species": ["Hf", "Pt", "Pt", "Pt", "Pt", "Pt", "Pt", "Hf", "N", "Ga", "Ga", "Ga", "N", "N", "Ga", "Ga", "Ga", "N", "N", "N", "Ga", "Ga", "Ga", "N", "N", "N", "Ga", "Ga", "Ga", "N", "N", "N", "Ga", "Ga", "Ga", "N", "N", "N", "Ga", "Ga", "Ga", "N", "N", "N", "Ga", "Ga", "Ga", "N", "N", "N", "Ga", "Ga", "Ga", "N", "N", "N", "Ga", "Ga", "Ga", "N", "N", "N", "Hf", "Pt", "Pt", "Pt", "Pt", "Hf", "Pt", "Hf", "Pt", "Pt", "Pt", "Pt", "Pt", "Hf", "Hf", "Pt", "Pt", "Pt"], "cartesian_positions_angstrom": [[3.186, 3.678, -15.511], [0.782, 2.29, -15.498], [-1.594, 3.693, -15.496], [0.809, 5.051, -15.494], [-2.392, 2.327, -13.112], [0.021, 0.9, -13.112], [2.361, 2.286, -13.114], [-0.004, 3.678, -13.185], [0.001, 3.678, -10.242], [1.682, 2.727, -10.718], [-1.661, 2.698, -10.719], [-0.012, 0.086, -10.718], [1.596, 0.916, -9.998], [3.19, 3.678, -9.964], [1.594, 0.917, -8.066], [-1.594, 0.917, -8.047], [-0.0, 3.678, -8.154], [0.003, -0.025, -7.465], [-1.578, 2.771, -7.465], [1.574, 2.765, -7.465], [-1.586, 2.766, -5.504], [0.002, -0.01, -5.504], [1.586, 2.764, -5.505], [-3.189, 3.68, -4.879], [3.188, 3.68, -4.882], [0.0, 3.68, -4.865], [-3.188, 3.682, -2.917], [3.188, 3.682, -2.917], [0.0, 3.682, -2.917], [-1.594, 2.761, -2.277], [0.0, 0.0, -2.277], [1.594, 2.761, -2.277], [-1.594, 2.761, -0.32], [0.0, 0.0, -0.32], [1.594, 2.761, -0.32], [-3.188, 3.682, 0.32], [3.188, 3.682, 0.32], [0.0, 3.682, 0.32], [-3.188, 3.682, 2.277], [3.188, 3.682, 2.277], [0.0, 3.682, 2.277], [-1.594, 2.761, 2.917], [0.0, 0.0, 2.917], [1.594, 2.761, 2.917], [-1.593, 2.763, 4.858], [-0.001, 0.004, 4.876], [1.597, 2.765, 4.858], [-3.18, 3.688, 5.507], [3.178, 3.69, 5.519], [0.001, 3.675, 5.507], [0.007, 3.654, 7.446], [-3.159, 3.699, 7.446], [-1.628, 0.943, 7.47], [-4.78, 2.762, 7.996], [-1.586, 2.784, 8.151], [1.583, 2.748, 8.156], [4.751, 2.781, 9.871], [-1.554, 2.818, 10.137], [1.573, 2.706, 10.15], [3.194, 3.669, 10.576], [-3.244, 3.6, 10.797], [0.056, 3.781, 10.799], [0.932, 5.001, 12.351], [-1.343, 1.15, 12.631], [0.284, 1.144, 14.73], [-2.13, 2.546, 14.754], [0.255, 3.898, 14.799], [2.641, 2.511, 14.835], [1.804, 1.065, 17.149], [-0.57, 2.471, 17.109], [1.82, 3.855, 17.178], [4.215, 2.475, 17.177], [0.233, 3.863, 19.53], [-2.154, 2.488, 19.52], [0.237, 1.107, 19.522], [2.626, 2.486, 19.542], [-3.752, 2.483, 21.864], [-1.352, 3.852, 21.898], [1.016, 2.482, 21.899], [-1.354, 1.118, 21.893]]}, "structure_relaxed_in_r2scan": {"lattice_angstrom": [[4.783, 2.761, 0.0], [-4.783, 2.761, 0.0], [-0.589, -1.241, 39.725]], "species": ["Hf", "Pt", "Pt", "Pt", "Pt", "Pt", "Pt", "Hf", "N", "Ga", "Ga", "Ga", "N", "N", "Ga", "Ga", "Ga", "N", "N", "N", "Ga", "Ga", "Ga", "N", "N", "N", "Ga", "Ga", "Ga", "N", "N", "N", "Ga", "Ga", "Ga", "N", "N", "N", "Ga", "Ga", "Ga", "N", "N", "N", "Ga", "Ga", "Ga", "N", "N", "N", "Ga", "Ga", "Ga", "N", "N", "N", "Ga", "Ga", "Ga", "N", "N", "N", "Hf", "Pt", "Pt", "Pt", "Pt", "Hf", "Pt", "Hf", "Pt", "Pt", "Pt", "Pt", "Pt", "Hf", "Hf", "Pt", "Pt", "Pt"], "cartesian_positions_angstrom": [[3.19, 3.691, -15.476], [0.784, 2.302, -15.506], [-1.588, 3.704, -15.504], [0.811, 5.06, -15.503], [-2.372, 2.354, -13.129], [0.025, 0.889, -13.128], [2.347, 2.308, -13.13], [0.002, 3.687, -13.112], [-0.001, 3.68, -10.254], [1.687, 2.71, -10.73], [-1.684, 2.701, -10.73], [-0.006, 0.105, -10.732], [1.594, 0.918, -9.973], [3.187, 3.679, -9.97], [1.594, 0.919, -8.062], [-1.595, 0.919, -8.06], [-0.001, 3.681, -8.172], [-0.001, -0.025, -7.459], [-1.574, 2.772, -7.46], [1.572, 2.772, -7.459], [-1.584, 2.767, -5.508], [-0.0, -0.013, -5.508], [1.583, 2.766, -5.508], [-3.189, 3.681, -4.875], [3.188, 3.681, -4.875], [-0.0, 3.681, -4.856], [-3.188, 3.682, -2.917], [3.188, 3.682, -2.917], [0.0, 3.682, -2.917], [-1.594, 2.761, -2.277], [0.0, 0.0, -2.277], [1.594, 2.761, -2.277], [-1.594, 2.761, -0.32], [0.0, 0.0, -0.32], [1.594, 2.761, -0.32], [-3.188, 3.682, 0.32], [3.188, 3.682, 0.32], [0.0, 3.682, 0.32], [-3.188, 3.682, 2.277], [3.188, 3.682, 2.277], [0.0, 3.682, 2.277], [-1.594, 2.761, 2.917], [0.0, 0.0, 2.917], [1.594, 2.761, 2.917], [-1.591, 2.764, 4.863], [0.0, 0.007, 4.88], [1.6, 2.767, 4.863], [-3.177, 3.69, 5.501], [3.182, 3.692, 5.52], [0.004, 3.679, 5.5], [0.011, 3.659, 7.447], [-3.155, 3.704, 7.45], [-1.621, 0.947, 7.48], [-4.771, 2.766, 7.992], [-1.579, 2.791, 8.145], [1.587, 2.754, 8.147], [4.754, 2.784, 9.874], [-1.553, 2.825, 10.147], [1.576, 2.72, 10.154], [3.2, 3.678, 10.554], [-3.244, 3.606, 10.78], [0.06, 3.795, 10.796], [0.919, 5.04, 12.385], [-1.354, 1.124, 12.618], [0.246, 1.092, 14.741], [-2.174, 2.498, 14.754], [0.21, 3.834, 14.764], [2.607, 2.468, 14.781], [1.783, 1.034, 17.134], [-0.592, 2.44, 17.115], [1.79, 3.836, 17.147], [4.199, 2.445, 17.148], [0.209, 3.826, 19.506], [-2.18, 2.448, 19.498], [0.213, 1.069, 19.495], [2.601, 2.446, 19.505], [-3.769, 2.448, 21.861], [-1.366, 3.812, 21.864], [0.992, 2.446, 21.867], [-1.366, 1.09, 21.858]]}}], "notes_on_the_results": {"notes": ["the search could add or remove atoms at the chemical potentials given, as if from a reservoir, and the interface energy includes what that gained; had the two crystals been their only source, with pure elements left over, the same cells would give 1.98 J/m², or less if those elements reacted in turn"]}, "run_times": ["structure search with the learned potential PET-MAD (80 atoms): 589 s on 16 vCPUs (Intel Xeon).", "r²SCAN relaxation in our DFT code (80 atoms): 290 s on 16 vCPUs (Intel Xeon).", "r²SCAN single point in our DFT code (80 atoms): 338 s on 16 vCPUs (AMD EPYC)."]}